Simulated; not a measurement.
{"material": "amorphous Zr₅₀Bi₄₀Ti₁₀ oxide", "nominal_atomic_percent": {"Bi": 14.29, "O": 64.29, "Ti": 3.57, "Zr": 17.86}, "how_its_cells_were_made": "The learned potential PET-MAD-S 1.6 cooled 6 melts of about 98 atoms (starting temperature 3900 to 4100 K) at 85 to 260 K/ps, with its pressure corrected to DFT's, to 45% of their starting temperature, and then to 300 K in a few ps. VASP, in r²SCAN+rVV10 without spin, then relaxed each glass's atoms and volume at 0 K. Springs kept the hot anions from pairing. So fast a quench leaves more disorder than a real glass has, and the composition may really crystallise or unmix.", "cell": "Number 5 of 6. One cell's values scatter about the glass's.", "atoms_in_the_cell": {"Bi": 14, "O": 63, "Ti": 4, "Zr": 17}, "structure": {"method": "A learned potential's quench, last relaxed in r²SCAN+rVV10 by our DFT code.", "cubic_cell_side_angstrom": 11.01, "positions_angstrom": {"Bi": [[3.17, 0.69, 10.41], [7.76, 6.42, 7.28], [8.92, 2.57, 7.0], [8.68, 1.1, 1.79], [5.23, 9.2, 8.56], [5.6, 0.37, 5.07], [6.95, 0.94, 10.01], [0.05, 0.17, 4.63], [2.23, 2.25, 2.58], [8.38, 8.33, 10.39], [5.53, 3.47, 7.68], [4.68, 9.6, 1.45], [8.94, 8.09, 3.05], [9.66, 4.62, 2.19]], "O": [[4.9, 2.93, 10.62], [6.54, 5.06, 9.0], [9.01, 6.27, 10.17], [0.43, 4.78, 0.68], [0.87, 6.86, 5.18], [1.44, 0.12, 2.95], [0.12, 3.92, 6.39], [4.06, 3.4, 2.74], [9.67, 9.59, 5.46], [7.56, 4.24, 6.5], [0.84, 0.66, 0.07], [7.58, 2.81, 0.57], [7.0, 6.7, 5.3], [1.3, 7.06, 10.83], [0.48, 1.8, 8.82], [3.47, 5.28, 0.11], [0.51, 9.73, 7.89], [2.28, 2.83, 0.23], [3.27, 2.68, 8.29], [2.72, 4.85, 6.39], [5.42, 5.45, 3.3], [7.84, 6.02, 2.94], [7.4, 1.06, 6.1], [9.68, 6.42, 6.09], [2.75, 6.15, 3.18], [4.35, 0.49, 6.68], [9.0, 8.42, 7.66], [9.37, 0.46, 7.8], [3.87, 1.06, 1.65], [7.73, 2.72, 8.77], [1.45, 0.93, 6.21], [5.15, 10.28, 10.5], [0.44, 4.91, 3.33], [5.84, 8.12, 3.4], [6.83, 3.0, 3.19], [6.52, 5.43, 0.59], [0.11, 9.33, 10.45], [2.38, 8.18, 7.03], [2.56, 2.91, 4.82], [9.98, 9.96, 2.23], [1.43, 4.32, 9.26], [5.41, 7.3, 7.17], [1.17, 9.48, 5.21], [9.21, 4.29, 4.4], [6.48, 0.65, 1.37], [7.61, 8.15, 1.38], [9.84, 3.95, 9.77], [6.45, 7.76, 9.66], [4.91, 7.48, 0.96], [2.82, 10.23, 8.7], [6.47, 9.53, 5.81], [3.64, 7.54, 9.26], [0.48, 7.07, 8.35], [2.7, 9.67, 0.35], [7.21, 10.19, 8.65], [8.98, 0.45, 10.69], [3.98, 6.76, 5.21], [3.85, 9.35, 5.05], [10.35, 6.92, 1.98], [1.63, 8.34, 2.5], [10.35, 2.48, 1.45], [5.26, 4.12, 5.55], [4.17, 5.07, 8.64]], "Ti": [[3.2, 3.89, 10.0], [5.57, 7.91, 5.16], [10.73, 5.18, 5.15], [6.2, 6.61, 2.13]], "Zr": [[8.23, 10.13, 6.85], [7.05, 4.6, 4.4], [1.75, 8.5, 9.34], [1.9, 2.96, 6.83], [3.68, 4.67, 4.39], [0.82, 9.92, 1.36], [0.05, 5.74, 9.81], [1.35, 6.32, 1.76], [10.68, 0.02, 9.27], [2.41, 7.93, 4.36], [5.09, 6.22, 10.26], [5.55, 2.53, 1.58], [0.34, 2.78, 10.65], [10.9, 8.14, 6.59], [7.89, 4.35, 10.28], [3.52, 6.5, 7.28], [2.63, 10.32, 6.65]]}}, "density": {"method": "The volume that VASP's r²SCAN+rVV10 gave after the learned potential's quench.", "known_error": "It was 4% from the measured density (root mean square) in 45 oxide glasses and dense films.", "g_per_cm3": 7.06}, "thermal_conductivity": {"method": "Calculated by the harmonic theory of Allen and Feldman, in r²SCAN+rVV10 without spin, by our plane-wave PAW DFT code. That relaxed the cell's atoms again at its volume, to 0.003 eV/Å, and found its force constants by perturbation theory, at 500 eV and Γ. They were interpolated to 4×4×4 wavevectors, with the long-ranged forces of the Born charges. A mode's diffusivity sums its couplings to the others by the heat flux, and we gave that sum's delta function a Gaussian's standard deviation of 1 meV, which is four spacings of the lower half of the modes. The modes have Bose–Einstein statistics, and the structure is frozen at every temperature. Anharmonicity, the long free paths of sound waves, any electrons' heat and a film's interfaces are left out.", "known_error": "It usually reads low, and it failed its check on films. For about 55 bulk oxide glasses at room temperature, it gave a median 0.8 of the measured value, and 0.65 to 1.1 for eight in ten. About a quarter of those were measured as diffusivities, which we multiplied by our own heat capacities. For 19 oxide and nitride films the median was 0.8 too, but that range was 0.5 to 1.6, and it predicted the changes between one laboratory's films no better than assuming none. In–Zn and In–Ga–Zn oxides read 0.45 to 0.75, and no oxide of Hf or Zr could be checked. Other temperatures are nearly unchecked, and the cold values can be much lower still, as Si₃N₄'s was at 100 K.", "at_300_k_w_per_m_k": 0.773, "along_x_y_and_z_at_300_k_w_per_m_k": [0.799, 0.771, 0.748], "by_temperature_w_per_m_k": {"100 K": 0.36, "150 K": 0.521, "200 K": 0.637, "250 K": 0.718, "300 K": 0.773, "400 K": 0.84, "500 K": 0.876, "600 K": 0.897}}, "dielectric_response": {"method": "Perturbation theory in r²SCAN+rVV10 by our DFT code, on a shifted 2×2×2 mesh, with the ions' part from the harmonic modes at Γ. One soft mode can dominate that part in a cell.", "known_error": "These weren't themselves checked against measurements. In 356 oxide cells both constants were a median 2% above those of a method in VASP, whose static constant erred by about 25% against measured oxides. That one was 1.6 to 1.8 times too high for five of nine films with much La or Zr, and only 0.4 to 0.6 of the four highest measured constants, those of Nb₂O₅, SrTa₂O₆, LaLuO₃ and a bismuth borate.", "electronic_dielectric_constant": 5.36, "static_dielectric_constant": 31.6, "mean_born_charges_e": {"Bi": 4.3, "O": -2.72, "Ti": 5.18, "Zr": 5.3}}, "notes_on_the_results": {"remarks": ["1 of the 6 melts showed Bragg peaks at first, and ended amorphous only when cooled again, faster."]}, "run_times": ["r²SCAN+rVV10 relaxation, perturbation theory with a field and Allen–Feldman sums in our DFT code (98 atoms): 643 s on 16 vCPUs (AMD EPYC)."]}